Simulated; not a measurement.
{"formula": "Y4Ni2C5", "space_group": "Pmm2", "property": "relaxed structure and formation energy", "method": {"name": "r²SCAN", "program": "dft", "known_error": "On alloys and other crystals with few anions or none in our tests, it missed measured formation enthalpies by 0.05 eV per atom and volumes by 1.5% on average. Its competing phases and elements may have used any of our builds. Put on one zero, their energies agreed within 0.13 meV per atom in nine of ten, but about one magnetic run in fifty ended in another state."}, "notes": ["A learned potential took the relaxation's first steps, and DFT finished it. No distortion of lower symmetry was looked for, except any that an order of spins or orbitals brings, so the crystal may be unstable against one.", "The hull is built from a list of measured and predicted phases of these elements, in the same method. Most of those were relaxed by a learned potential and then loosely by DFT, which in a few left the potential's cell as it was.", "In our tests the cohesive energies of 22 transition metals missed by 0.4 eV per atom on average, and a compound carries its elements' errors in proportion.", "The states at the Fermi level are averaged over about 0.1 eV.", "A label such as Y1 counts that element's sites, in the structure's order.", "The formation energy is relative to hcp Y (ferromagnetic in r²SCAN, unlike the real metal; the moments lower that metal by about 40 meV per Y atom), ferromagnetic fcc Ni and graphite.", "Our list of phases has no other structure of this formula, so none was compared."], "values": {"formation_energy_eV_per_atom": -0.471, "energy_above_hull_meV_per_atom": 0, "cohesive_energy_eV_per_atom": 6.28, "band_gap_eV": 0.0, "states_at_fermi_level_per_eV_per_atom": 0.24, "unenhanced_sommerfeld_coefficient_mJ_per_K2_per_mol_of_atoms": 0.56, "density_g_per_cm3": 5.67, "volume_Å3_per_atom": 14.19, "magnetic_order": "none", "dimensions_of_bonding": 3, "is_polar": true, "nearest_neighbours_Å": {"C–C": 1.39, "Ni–C": 1.93, "Y–C": 2.38}, "neighbours": {"Y1": "4 C at 2.66 Å, 8 Ni (4 at 2.90 and 4 at 2.94 Å) and 6 Y (2 at 3.60, 2 at 3.65 and 2 at 3.68 Å)", "Y2": "6 C (2 at 2.58, 2 at 2.60 and 2 at 2.70 Å) and 12 Y at 3.51 to 3.68 Å [YC₆ octahedron]", "Y3": "7 C (1 at 2.38, 2 at 2.60 and 4 at 2.62 Å), 2 Ni at 2.86 Å and 9 Y at 3.51 to 3.68 Å [2 more C at 3.48 Å]", "Ni": "3 C (1 at 1.93, 1 at 1.94 and 1 at 2.08 Å), 1 Ni at 2.70 Å and 6 Y (2 at 2.86, 2 at 2.90 and 2 at 2.94 Å)", "C1": "6 Y (2 at 2.38, 2 at 2.58 and 2 at 2.60 Å)", "C2": "1 C at 1.39 Å, 2 Ni at 1.93 and 1.94 Å and 4 Y (2 at 2.62 and 2 at 2.66 Å)", "C3": "1 C at 1.39 Å, 1 Ni at 2.08 Å (C–C–Ni 64°) and 5 Y (2 at 2.60, 2 at 2.62 and 1 at 2.70 Å)"}, "lowest_mixture_of_other_formulas": [{"formula": "YNiC", "space_group": "P4_2/mmc", "share_of_atoms": 0.455, "formation_energy_eV_per_atom": -0.474, "structure_is_by_analogy": true}, {"formula": "Y3C4", "space_group": "P4/mnc", "share_of_atoms": 0.424, "formation_energy_eV_per_atom": -0.475, "structure_is_from": "the Materials Project"}, {"formula": "YNiC2", "space_group": "Amm2", "share_of_atoms": 0.121, "formation_energy_eV_per_atom": -0.437, "structure_is_from": "the Materials Project"}], "energy_above_that_mixture_meV_per_atom": -1}, "structure": {"cell": {"a": 3.647, "b": 11.623, "c": 3.682}, "sites": [["Y", "1a", 0, 0, 0], ["Y", "1d", 0.5, 0.5, 0.2069], ["Y", "2g", 0, 0.2955, 0.7036], ["Ni", "2h", 0.5, 0.1161, 0.509], ["C", "1b", 0, 0.5, 0.7117], ["C", "2h", 0.5, 0.1663, 0.0107], ["C", "2h", 0.5, 0.2679, 0.2074]], "relaxed_in": "r²SCAN", "before_relaxation": {"source": "a calculated one, made by putting other elements into a structure from the Materials Project or the Crystallography Open Database and relaxing it with the learned potential PET-OMat", "space_group": "Pmm2", "cell": {"a": 3.645, "b": 11.606, "c": 3.701}, "sites": [["Y", "1a", 0, 0, 0], ["Y", "1d", 0.5, 0.5, 0.1984], ["Y", "2g", 0, 0.295, 0.6887], ["Ni", "2h", 0.5, 0.1146, 0.5062], ["C", "1b", 0, 0.5, 0.7025], ["C", "2h", 0.5, 0.1665, 0.0067], ["C", "2h", 0.5, 0.2683, 0.203]]}}, "notes_on_the_results": {"notes": ["Through its 4 C, Y1 shares edges with 4 Y, and corners with 4 Y (Y–C–Y 153°) and 8 Ni. Through its 6 C, Y2 shares edges with 12 Y, and corners with 4 Y (Y–C–Y 179°) and 2 Ni. Through its 7 C, Y3 shares faces with 2 Y, edges with 7 Y and 4 Ni, and corners with 7 Y. Through its 3 C, Ni shares edges with 4 Y, and corners with 5 Y and 2 Ni (Ni–C–Ni 145°).", "The relaxed crystal is itself among the listed phases, one built by analogy with a form of Er₄Ni₂C₅.", "No lower state came from starting with parallel or opposed spins.", "Its electrons could fill whole bands, but these overlap the next by at least 1.73 eV."]}, "run_times": {"relaxation_and_ground_state": ["The learned potential PET-OMat, first guess at the structure, which DFT may not use (11 atoms): 7 s on 4 vCPUs (Intel Xeon).", "r²SCAN single point, 9 runs (11 atoms): from 15 s (196 k-points, light settings) to 33 s (540 k-points) on 4 vCPUs (AMD EPYC), summing to 3.5 min.", "r²SCAN single point, 5 runs (spin-polarised, light settings): from 10 s (11 atoms, 196 k-points) to 25 s (22 atoms, 100 k-points) on 16 vCPUs (AMD EPYC), summing to 89 s.", "r²SCAN relaxation (11 atoms, 270 k-points, 6 steps): 14 s on 16 vCPUs (AMD EPYC).", "r²SCAN single point with band energies (11 atoms, 324 k-points, bands at 249 k-points): 18 s on 16 vCPUs (AMD EPYC).", "Together these used 47 vCPU-minutes."]}}